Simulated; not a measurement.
{"formula": "CuAlTe2", "space_group": "I-42d", "property": "relaxed structure and ground state", "method": {"name": "vdW-DF3-opt2", "program": "VASP 6.6.1", "in_general": "The crystal is relaxed with density functional theory in VASP, a plane-wave PAW code, using vdW-DF3-opt2, a nonlocal van der Waals functional, with spin. DFT starts from a learned potential's guess (PET-MAD or PET-OMat) where that lies near the starting structure, and from the starting structure too where the guess goes far. A few collinear magnetic orders are tried wherever a moment survives, and the relaxation keeps the starting symmetry unless such an order lowers it. All this is at 0 K, for perfectly ordered crystals, without zero-point energy, spin–orbit coupling or a Hubbard U. VASP gives the energies, forces and stresses, and our own optimiser moves the atoms and the cell, with the stress corrected for the finite cutoff.", "caveats": ["Spin–orbit coupling, which is left out, may narrow this gap. In our tests on 257 tellurides, pooled over methods from PBE and r²SCAN to hybrids and G₀W₀, it took 0.2 eV off the gap in the median, and up to 0.6."]}, "structure": {"cell": {"a": 6.053, "c": 12.017}, "sites": [["Cu", "4a", 0, 0, 0], ["Al", "4b", 0, 0, 0.5], ["Te", "8d", 0.2403, 0.25, 0.125]], "relaxed_in": "vdW-DF3-opt2", "starting_structure": "a calculated one from the Materials Project", "before_relaxation": {"space_group": "I-42d", "cell": {"a": 6.035, "c": 12.012}, "sites": [["Cu", "4a", 0, 0, 0], ["Al", "4b", 0, 0, 0.5], ["Te", "8d", 0.2416, 0.25, 0.125]]}}, "values": {"volume_Å3_per_atom": 27.52, "density_g_per_cm3": 5.22, "formation_energy_eV_per_atom": -0.317, "band_gap_eV": 1.06, "least_direct_gap_eV": 1.06, "magnetic_order": "none"}, "measured": ["Measured at an unlisted temperature: a = 5.976 Å and c = 11.804 Å (Hahn et al., Zeitschrift für anorganische und allgemeine Chemie 271, 153, 1953; COD 1542203). The relaxed volume is 4.4% larger. Only the cell is compared, since that entry's coordinates are uncertain."], "notes_on_the_results": {"notes": ["Relaxed CuAlTe₂: space group I-42d, 8 atoms in the primitive cell, 27.52 Å³ per atom, 5.22 g/cm³", "Neighbours: Cu has 4 Te at 2.58 Å [CuTe₄ tetrahedron]. Al has 4 Te at 2.65 Å [AlTe₄ tetrahedron]. Te has 2 Cu at 2.58 Å and 2 Al at 2.65 Å.", "Formation energy: −0.317 eV per atom, from fcc Cu (space group Fm-3m), fcc Al (space group Fm-3m) and trigonal Te (space group P3_121).", "Magnetism: no moments survive from a start with parallel spins.", "Band gap (vdW-DF3-opt2): 1.06 eV, direct, at Γ. Spin–orbit coupling, which is left out, may narrow this gap. In our tests on 257 tellurides, pooled over methods from PBE and r²SCAN to hybrids and G₀W₀, it took 0.2 eV off the gap in the median, and up to 0.6."]}, "run_times": {"this_calculation": ["VASP, vdW-DF3-opt2 single point, 2 runs (8 atoms): 18 s (3×3×3 k-mesh, spin-polarised, light settings) and 36 s (5×5×5 k-mesh) on 16 vCPUs (AMD EPYC).", "The learned potential PET-OMat, finite-difference Hessian to precondition DFT's relaxation (8 atoms): 11 s on 4 vCPUs (Intel Xeon).", "VASP, vdW-DF3-opt2 relaxation (8 atoms, 3×3×3 k-mesh, 3 steps): 58 s on 16 vCPUs (AMD EPYC).", "VASP, vdW-DF3-opt2 single point with band energies (8 atoms, 75 k-points, bands at 69 k-points): 51 s on 16 vCPUs (AMD EPYC).", "Together these used 44 vCPU-minutes."]}}